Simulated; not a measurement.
{"formula": "Ba3VO6", "space_group": "Cmc2_1", "property": "orbital make-up of the electronic states", "method": {"name": "r²SCAN, with Löwdin's projections of the states", "program": "our DFT code", "known_error": "In our tests on 61 crystals, our DFT code and VASP agreed within 0.05 eV on a centre and 1 point on a share nine times in ten, but another choice of orbitals often changes a share by 10 to 60% of itself, and typically moves a centre by 0.1 eV, or by 0.3 for an early metal's d and 0.7 for a metal's p."}, "notes": ["Our DFT code projects the states on free atoms' orbitals, made orthogonal by Löwdin's method, and our own script averages over energy, so counts and shares are approximate.", "A shell's centre is the mean energy of the middle 80% of its filled states, over all its element's atoms, and its marks are the means around their 10% and 90% points. Its count includes its share of the bonds, so a formally empty shell has one too.", "What a shell has below the lowest energy that is counted, as in the 2s bands of N, O and F, is left out, so its count can be short.", "Energies are from the valence-band top, and states are counted down to −12 eV, or −17 for Ba 5p. A shell may have gaps between its marks, so its centre is a mean and needn't be a level. Weight in a distant band can pull a mark far out, and the centre too.", "The shares of the highest filled and the lowest empty state are means over any states that are degenerate with them. Those within 0.3 eV can differ, since a flatter band nearby can outweigh that state.", "The rest of the states lies in shells that aren't named, such as most elements' outer s, or in no orbital, as between the atoms. Most metals' empty p shells aren't projected on, so their neighbours' counts and shares take in part of that weight.", "The empty d shell of Ba is projected on for the shares, and not for the counts.", "The d shell of Ba is wide enough to take in part of the neighbours' states, so its weight in the filled states can be too high.", "These states are calculated without spin–orbit coupling, which would split Ba 5p.", "The remaining notes are on the crystal's structure and ground state.", "Where the moments lie on non-metals, the gap in r²SCAN can be far narrower than a hybrid functional's.", "r²SCAN can choose the wrong magnetic order, or give one to a crystal that really has none."], "caution": "The crystal's structure or ground state is in some doubt; see the notes after the results.", "values": {"filled_shells": {"Ba 5p": {"electrons_per_atom": 5.9, "centre_eV": -10.55, "lower_mark_eV": -10.9, "upper_mark_eV": -9.4}, "V 3d": {"electrons_per_atom": 3.0, "centre_eV": -3.55, "lower_mark_eV": -3.8, "upper_mark_eV": -3.3}, "O 2p": {"electrons_per_atom": 5.1, "centre_eV": -2.01, "lower_mark_eV": -3.6, "upper_mark_eV": -0.5}}, "shares_within_0.3_eV_of_the_valence_band_top_percent": {"O 2p": 86, "Ba 5d": 7, "the rest": 6}, "shares_within_0.3_eV_of_the_conduction_band_bottom_percent": {"O 2p": 83, "Ba 5d": 10, "the rest": 6}, "shares_of_the_highest_filled_state_percent": {"O 2p": 87, "Ba 5d": 6, "V 3d": 1, "the rest": 6}, "shares_of_the_lowest_empty_state_percent": {"O 2p": 79, "Ba 5d": 12, "V 3d": 1, "the rest": 7}, "other_spins_edge_below_the_valence_band_top_eV": 0.46, "other_spins_edge_above_the_conduction_band_bottom_eV": 2.74, "top_and_bottom_have_opposite_spins": false}, "structure": {"cell": {"a": 10.477, "b": 13.16, "c": 5.738}, "sites": [["Ba", "4a", 0, 0.107, 0], ["Ba", "8b", 0.1944, 0.3898, 0.0291], ["V", "4a", 0, 0.3044, 0.5707], ["O", "4a", 0, 0.295, 0.2711], ["O", "4a", 0, 0.4274, 0.6685], ["O", "8b", 0.1314, 0.2468, 0.6913], ["O", "8b", 0.1617, 0.0075, 0.267]], "relaxed_in": "r²SCAN", "starting_structure": "a calculated one from the Alexandria database"}, "ground_state": {"method": "r²SCAN", "program": "our DFT code", "energy_above_hull_meV_per_atom": 99, "magnetic_order": "ferromagnetic", "kind_of_order_is_decided_in_this_method": false}, "notes_on_the_results": {"notes": ["The highest energy at which Ba 5p holds most of the states is −9.62 eV, and the next band begins 5.75 eV above that.", "The remaining notes are on the crystal's structure and ground state.", "The magnetic order is undecided, since the lowest states are too close to rank with confidence.", "A distortion to a lower symmetry strains the crystal by up to 0.4% and shifts atoms by up to 0.10 Å, which is averaged out in the structure that is given."]}, "run_times": {"this_property": ["Our DFT code, r²SCAN single point with density of states, 2 runs (40 atoms, 36 k-points, 252-point k-mesh for the density of states, spin-polarised): 14 to 15 min each on 16 vCPUs (AMD EPYC).", "Of these, the runs added for the analysis of the shells (methods run: r²SCAN) used 4.0 vCPU-hours.", "Of these, the runs added for the analysis of the band edges (methods run: r²SCAN) used 3.8 vCPU-hours.", "A calculation may also rest on runs that weren't added for it."]}}